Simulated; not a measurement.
{"title": "The residual resistivity of TiSi2 (C54) with H between the sites, 11.9 for each 100 of all its sites", "composition, at.%": {"Ti": 29.8, "Si": 59.6, "H": 10.6}, "the perfect crystal": "TiSi2 (C54), Fddd (70)", "series": ["The residual resistivity of TiSi2 (C54) with H between the sites", "The residual resistivity of TiSi2 (C54) with defects, about 12 for each 100 of all the crystal's sites", "The residual resistivity of conductors with H between the sites, about 12 for each 100 of all the crystal's sites"], "method": "The Kubo–Greenwood formula, summed by our own script on the levels and velocities of plane-wave PAW DFT in VASP 6.6.1, in r²SCAN, PBEsol and LDA, all on structures that PBEsol relaxed at 400 eV on 2×2×2 k-points. Each method has one self-consistent run on each cell, on 8 other inequivalent k-points, at 400 eV, with a Gaussian smearing of 0.1 eV and the PBE PAW datasets H, Si and Ti_pv. The runs have no spin, and no moments were tried. A periodic cell conducts perfectly by itself, so each one's conductivity, as a mean over directions, was summed with an added scattering rate η of 0.1 to 0.5 eV (a Lorentzian's half width), and fitted to 1/(ρ + aη) + cη. The result is the cells' mean ρ, and the extrapolation is our own. The atoms are at rest, so it leaves out phonons, as well as grain boundaries, surfaces, spin–orbit coupling and localisation beyond the cell.", "structures found by": "Three supercells of different shapes each had 70 Ti and 140 Si sites. In each, 25 H atoms were put at random, but at least 2.1 Å apart, on images of one place. That place is the lowest that the learned potential PET-MAD found for a lone one, by relaxing it from 8 holes and points between neighbours. Each cell was shaken and relaxed on PET-MAD, and PBEsol then relaxed its atoms and its cell. The disorder is frozen in, and wasn't annealed. We didn't calculate whether the crystal would hold so much, or would hold it in this form, so a real film may instead have other defects, clusters or a second phase.", "our tests": "We compared about 680 of our results with about 3 defects for each 100 sites, in PBEsol, with the dilute limit by another method and program, which they needn't match exactly. In hosts with ample carriers, about 530 defects with no spin gave a median of 0.99 times that limit, with four fifths between 0.78 and 1.22 times, and all between 0.3 and 2.5. Another 70 weak scatterers, whose limit is under 5 µΩ·cm, gave 0.8 to 2.3 times, and 34 that were run with spin 0.2 to 1.9. In semimetals and other hosts with few carriers, 46 gave 0.1 to 3.3 times. That leaves out the cases that we call unresolved and ten whose guests lay in another place, and no larger amount was compared. The functionals share these errors, so their spread is no bound on them.", "lab check": "This method narrowly passed its lab check on crystals. r²SCAN (or PBEsol, for three with moments) was off by a factor of 1.32 on average, where our limit for passing is 1.35, against the measured residual resistivities of 21 crystals with 2 to 26% of vacancies or solutes. It gave 0.6 to 1.3 times the measured value, but 3.5 times for one nitride whose perfect crystal is unstable. It put in the right order all ten pairs that differ only in amount, and whose measured values differ by over 20%. None had interstitials or exchanged atoms, and none was of NiAl, TiN, Ru, Mo, Rh or Ir.", "doubts": ["Some of these results are doubtful; see the notes after them."], "results": {"r²SCAN": {"the residual resistivity, in µΩ·cm": 17.4, "the same from each cell alone, µΩ·cm": [18.4, 16.9, 16.9], "the same from η of 0.2 to 0.6 eV, µΩ·cm": 24.7, "the same for the perfect crystal, which should give zero, µΩ·cm": 1.1, "states at the Fermi level, per eV and atom": 0.19, "the perfect crystal's states there": 0.36}, "PBEsol": {"the residual resistivity, in µΩ·cm": 17.2, "the same from each cell alone, µΩ·cm": [18.7, 16.0, 16.9], "the same from η of 0.2 to 0.6 eV, µΩ·cm": 25.5, "the same for the perfect crystal, which should give zero, µΩ·cm": 1.4, "states at the Fermi level, per eV and atom": 0.21, "the perfect crystal's states there": 0.39}, "LDA": {"the residual resistivity, in µΩ·cm": 17.3, "the same from each cell alone, µΩ·cm": [19.0, 16.0, 16.9], "the same from η of 0.2 to 0.6 eV, µΩ·cm": 25.8, "the same for the perfect crystal, which should give zero, µΩ·cm": 1.4, "states at the Fermi level, per eV and atom": 0.21, "the perfect crystal's states there": 0.4}}, "the methods' range, as % of their mean": 1, "the resistivity over the number of defects for each 100 of all the sites, µΩ·cm": {"r²SCAN": 1.5, "PBEsol": 1.4, "LDA": 1.5}, "the relaxed cells, in PBEsol": {"density, g/cm³": 4.1, "the perfect crystal's density, g/cm³": 4.18, "swelling over the perfect crystal with as many sites, % by volume (unsure by 0.5 points or more)": 2.3, "a guest's mean number of host atoms within 1.25 times its distance from the second nearest": {"Si": 2.0, "Ti": 2.0}, "the largest principal strain of any cell against the perfect crystal, at equal volumes, % (unsure by up to 2 points)": 0.5, "rms move of the atoms from their sites, Å": 0.08, "shortest and typical distance from an atom of the first element to the nearest of the second, Å": {"H–H": [2.36, 3.03], "H–Ti": [1.8, 1.83], "H–Si": [1.68, 1.79], "Ti–Ti": [3.14, 3.18], "Ti–Si": [2.47, 2.54], "Si–Si": [2.41, 2.5]}}, "the first cell": {"vectors, Å": [[-4.781, -12.412, 4.274], [4.775, 4.149, 12.851], [-11.932, 8.272, 4.29]], "atoms, Å": [["H", -2.18, -2.57, 3.28], ["H", -4.98, -6.79, 5.32], ["H", -10.44, 4.58, 7.03], ["H", -8.49, 3.65, 5.49], ["H", -4.6, 1.49, 11.77], ["H", 2.59, 2.7, 13.96], ["H", -10.57, -0.52, 16.0], ["H", -12.93, 3.6, 7.53], ["H", -9.72, 5.66, 18.19], ["H", -3.42, -8.8, 11.76], ["H", -3.75, -3.55, 11.79], ["H", -8.52, -0.57, 9.66], ["H", -9.38, -1.5, 13.91], ["H", 1.38, 0.58, 5.36], ["H", -3.75, 0.55, 16.03], ["H", -6.16, 3.59, 9.65], ["H", 0.13, -2.63, 7.53], ["H", -1.02, -3.56, 5.33], ["H", -5.8, 4.68, 13.99], ["H", -6.15, 4.67, 7.48], ["H", -1.37, -4.69, 9.66], ["H", -4.61, -1.51, 5.35], ["H", -11.79, 1.56, 16.14], ["H", -4.59, 6.78, 13.92], ["H", -1.4, -3.58, 16.05], ["Si", -15.47, -3.34, 10.72], ["Si", -3.58, -9.0, 6.43], ["Si", -14.22, -2.67, 12.82], ["Si", -2.5, -5.54, 8.53], ["Si", -3.6, -3.43, 6.45], ["Si", -3.53, -0.64, 6.49], ["Si", -2.43, -2.77, 8.55], ["Si", -2.38, 2.8, 8.56], ["Si", -1.21, 0.79, 6.43], ["Si", -1.23, 3.44, 6.42], ["Si", -0.02, 1.39, 8.56], ["Si", -4.81, -5.51, 12.88], ["Si", -3.64, -7.45, 10.62], ["Si", -3.61, -4.96, 10.68], ["Si", -2.41, -6.91, 12.87], ["Si", -2.36, -1.31, 12.85], ["Si", -1.17, -3.22, 10.72], ["Si", -1.19, -0.69, 10.72], ["Si", -0.01, -2.74, 12.86], ["Si", -0.02, 2.82, 12.84], ["Si", 1.17, 0.74, 10.67], ["Si", 1.19, 3.41, 10.7], ["Si", 2.34, 1.28, 12.78], ["Si", -2.46, -5.52, 17.17], ["Si", -1.19, -7.6, 14.98], ["Si", -1.24, -5.08, 14.98], ["Si", -4.78, -11.09, 4.28], ["Si", -4.78, -5.37, 4.24], ["Si", 1.11, -3.49, 15.03], ["Si", 1.16, -0.72, 14.96], ["Si", -2.4, -7.0, 4.25], ["Si", -2.38, -1.08, 4.3], ["Si", -1.11, -3.35, 2.05], ["Si", -1.04, -0.53, 2.11], ["Si", -11.77, 5.64, 8.63], ["Si", -4.8, -9.57, 8.56], ["Si", -5.98, 0.69, 6.44], ["Si", -5.94, 3.24, 6.4], ["Si", -4.75, 1.31, 8.59], ["Si", -9.53, -5.48, 12.84], ["Si", -3.56, 4.88, 6.43], ["Si", -8.36, -4.86, 10.7], ["Si", -2.38, 5.5, 8.57], ["Si", -7.16, -1.31, 12.83], ["Si", -6.0, -3.42, 10.69], ["Si", -5.96, -0.75, 10.7], ["Si", -4.89, -2.7, 12.86], ["Si", -4.78, 2.88, 12.89], ["Si", -3.48, 0.64, 10.68], ["Si", -3.53, 3.45, 10.69], ["Si", -2.37, 1.36, 12.86], ["Si", -2.33, 6.93, 12.83], ["Si", -1.19, 4.87, 10.72], ["Si", -5.98, -4.85, 14.98], ["Si", -0.02, 5.47, 12.85], ["Si", -4.83, -1.36, 17.18], ["Si", -3.64, -3.46, 14.94], ["Si", -3.58, -0.89, 14.95], ["Si", -2.54, -2.71, 17.13], ["Si", -7.18, -1.32, 4.29], ["Si", -1.2, 0.75, 14.95], ["Si", -1.19, 3.42, 15.0], ["Si", -4.83, -2.89, 4.23], ["Si", -4.76, 2.81, 4.27], ["Si", -3.6, 0.76, 2.14], ["Si", -8.41, -9.0, 6.43], ["Si", -2.4, 1.44, 4.27], ["Si", -7.18, -5.48, 8.58], ["Si", -6.12, -7.64, 6.41], ["Si", -6.01, -4.84, 6.46], ["Si", -4.85, -6.94, 8.49], ["Si", -4.78, -1.36, 8.56], ["Si", -8.32, 5.12, 6.44], ["Si", -13.12, -4.76, 10.67], ["Si", -7.23, 5.62, 8.6], ["Si", -11.93, -1.31, 12.83], ["Si", -10.76, -3.4, 10.68], ["Si", -10.75, -0.74, 10.72], ["Si", -9.56, -2.93, 12.8], ["Si", -9.54, 2.8, 12.86], ["Si", -8.34, 0.87, 10.76], ["Si", -8.35, 3.42, 10.72], ["Si", -7.16, 1.33, 12.89], ["Si", -7.18, 6.97, 12.82], ["Si", -5.98, 5.05, 10.74], ["Si", -5.96, 7.6, 10.71], ["Si", -4.69, 5.42, 12.77], ["Si", -9.45, -1.42, 17.14], ["Si", -8.32, -3.44, 15.02], ["Si", -8.23, -0.64, 15.01], ["Si", -7.14, -2.81, 17.16], ["Si", -7.21, 2.82, 17.19], ["Si", -5.96, 0.71, 14.99], ["Si", -6.01, 3.26, 15.08], ["Si", -4.85, 1.43, 17.18], ["Si", -9.54, 2.75, 4.18], ["Si", -3.53, 4.85, 15.05], ["Si", -3.45, 7.66, 15.02], ["Si", -7.12, 1.33, 4.29], ["Si", -11.94, -5.48, 8.56], ["Si", -10.72, -7.53, 6.44], ["Si", -10.76, -4.87, 6.44], ["Si", -9.56, -6.93, 8.59], ["Si", -9.63, -1.46, 8.55], ["Si", -8.38, -3.43, 6.4], ["Si", -8.37, -0.76, 6.45], ["Si", -7.16, -2.82, 8.55], ["Si", -7.27, 2.67, 8.54], ["Si", -13.14, 0.67, 10.69], ["Si", -1.22, -5.04, 6.45], ["Si", -11.96, 1.3, 12.82], ["Si", -0.02, -1.16, 8.62], ["Si", -10.62, 4.76, 10.7], ["Si", -10.74, 7.44, 10.74], ["Si", -9.52, 5.49, 12.88], ["Si", 2.47, 2.71, 8.6], ["Si", -8.32, 9.01, 10.73], ["Si", -13.14, -0.75, 14.96], ["Si", -7.15, 9.6, 12.87], ["Si", 0.0, -5.27, 12.88], ["Si", -10.69, 0.88, 14.88], ["Si", -10.7, 3.49, 14.98], ["Si", -9.51, 1.37, 17.19], ["Si", -9.52, 7.06, 17.07], ["Si", -8.37, 4.89, 15.01], ["Si", -8.34, 7.56, 14.96], ["Si", -7.14, 5.45, 17.11], ["Si", -7.12, 11.09, 17.08], ["Si", -5.97, 9.03, 14.99], ["Si", -10.72, -0.72, 19.23], ["Si", -9.58, 5.51, 4.26], ["Si", -14.35, -1.38, 8.57], ["Si", -8.36, 0.71, 19.29], ["Si", -13.15, -0.77, 6.46], ["Si", -11.97, -2.82, 8.56], ["Si", -11.84, 2.62, 8.59], ["Si", -10.75, 0.59, 6.43], ["Si", -10.75, 3.09, 6.32], ["Si", -9.57, 1.29, 8.55], ["Si", -9.49, 6.99, 8.54], ["Ti", -1.21, -6.21, 10.72], ["Ti", -2.4, -8.26, 8.55], ["Ti", -1.21, 2.08, 10.71], ["Ti", -2.36, 0.01, 8.57], ["Ti", -3.6, -6.21, 15.0], ["Ti", -0.01, 4.16, 8.55], ["Ti", -1.2, -2.05, 15.0], ["Ti", -2.37, -4.14, 12.83], ["Ti", -3.57, -2.07, 2.15], ["Ti", 0.01, 0.02, 12.84], ["Ti", -5.97, -10.32, 6.41], ["Ti", 2.37, 4.15, 12.85], ["Ti", -3.59, -6.21, 6.37], ["Ti", -4.81, -8.32, 4.29], ["Ti", -1.21, -2.03, 6.43], ["Ti", -2.43, -4.16, 4.28], ["Ti", 1.19, 2.08, 6.42], ["Ti", 0.0, 0.03, 4.31], ["Ti", -3.58, 6.22, 10.7], ["Ti", -4.77, 4.15, 8.57], ["Ti", -5.98, -2.05, 15.01], ["Ti", -7.17, -4.12, 12.85], ["Ti", -3.6, 2.09, 15.0], ["Ti", -4.76, -0.01, 12.84], ["Ti", -1.2, 6.21, 14.99], ["Ti", -2.41, 4.14, 12.86], ["Ti", -8.37, -6.2, 6.45], ["Ti", -4.78, -4.14, 17.13], ["Ti", -5.98, -2.08, 6.41], ["Ti", -7.15, -4.15, 4.26], ["Ti", -3.6, 2.08, 6.44], ["Ti", -4.77, 0.01, 4.29], ["Ti", -5.96, -6.2, 10.7], ["Ti", -7.19, -8.26, 8.56], ["Ti", -3.58, -2.06, 10.72], ["Ti", -4.78, -4.14, 8.57], ["Ti", -10.75, -2.07, 14.98], ["Ti", -11.94, -4.11, 12.84], ["Ti", -8.37, 2.07, 15.02], ["Ti", -9.54, 0.01, 12.84], ["Ti", -5.99, 6.22, 14.96], ["Ti", -7.15, 4.15, 12.87], ["Ti", -8.35, -2.06, 19.29], ["Ti", -4.77, 8.28, 12.86], ["Ti", -10.77, -2.09, 6.44], ["Ti", -7.16, 0.01, 17.16], ["Ti", -8.37, 2.03, 6.4], ["Ti", -4.77, 4.14, 17.14], ["Ti", -5.97, 6.22, 6.44], ["Ti", -7.15, 4.14, 4.33], ["Ti", -8.36, -2.08, 10.7], ["Ti", -9.55, -4.15, 8.56], ["Ti", -5.99, 2.07, 10.72], ["Ti", -7.16, -0.01, 8.59], ["Ti", 1.18, -2.05, 10.7], ["Ti", -11.94, 4.12, 12.85], ["Ti", -8.34, 10.34, 15.0], ["Ti", -9.56, 8.27, 12.84], ["Ti", -10.77, 2.08, 19.28], ["Ti", -11.95, -0.01, 17.1], ["Ti", -13.13, 2.07, 6.42], ["Ti", -9.56, 4.14, 17.16], ["Ti", -10.75, 6.26, 6.41], ["Ti", -7.15, 8.27, 17.11], ["Ti", -13.12, -2.05, 10.68], ["Ti", -14.35, -4.14, 8.55], ["Ti", -10.73, 2.06, 10.73], ["Ti", -11.94, -0.04, 8.58], ["Ti", -8.38, 6.22, 10.72], ["Ti", -9.55, 4.12, 8.51]]}, "notes_on_the_results": {"doubts": ["In r²SCAN, PBEsol and LDA a higher range of η moves the value by over 20%."]}, "run_times": ["relaxations with the learned potential PET-MAD, and not DFT, 5 runs (55 to 235 atoms): 29 to 85 s each on 4 vCPUs (AMD EPYC, Intel Xeon).", "PBEsol relaxation, in VASP, 7 runs (210 to 235 atoms): 601 to 5,108 s each on 32 vCPUs (AMD EPYC, Intel Xeon).", "r²SCAN single point with optical matrix elements, in VASP, 6 runs (210 to 235 atoms): 1,981 to 3,708 s each on 32 vCPUs (AMD EPYC, Intel Xeon).", "PBEsol single point with optical matrix elements, in VASP, 6 runs (210 to 235 atoms): 1,251 to 2,320 s each on 32 vCPUs (AMD EPYC, Intel Xeon).", "LDA single point with optical matrix elements, in VASP, 6 runs (210 to 235 atoms): 875 to 3,043 s each on 32 vCPUs (AMD EPYC, Intel Xeon)."]}